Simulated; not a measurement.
{"formula": "NaScIn2Br6", "space_group": "R3", "property": "relaxed structure and formation energy", "method": {"name": "r²SCAN+rVV10", "program": "our DFT code"}, "notes": ["A learned potential took the relaxation's first steps, and DFT finished it. No distortion of lower symmetry was looked for, except any that an order of spins or orbitals brings, so the crystal may be unstable against one.", "The hull is built from a list of measured and predicted phases of these elements, in the same method. Most of those were relaxed by a learned potential and then loosely by DFT, which in a few left the potential's cell as it was.", "In our tests the cohesive energies of 22 transition metals missed by 0.4 eV per atom on average, and a compound carries its elements' errors in proportion.", "A label such as In1 counts that element's sites, in the structure's order.", "The formation energy is relative to bcc Na, hcp Sc (ferromagnetic in r²SCAN+rVV10, unlike the real metal; the moments lower that metal by about 40 meV per Sc atom), fcc In and solid Br₂.", "Our list of phases has no other structure of this formula, so none was compared.", "The gap of a halide in r²SCAN+rVV10 is typically 25 to 35% too narrow, by our tests."], "values": {"formation_energy_eV_per_atom": -1.417, "energy_above_hull_meV_per_atom": 21, "cohesive_energy_eV_per_atom": 3.37, "band_gap_eV": 2.73, "gap_is_direct": false, "least_direct_gap_eV": 2.83, "density_g_per_cm3": 4.17, "volume_Å3_per_atom": 30.96, "magnetic_order": "none", "dimensions_of_bonding": 3, "is_polar": true, "nearest_neighbours_Å": {"Sc–Br": 2.63, "Na–Br": 2.85, "In–Br": 3.27}, "neighbours": {"Na": "6 Br (3 at 2.85 and 3 at 2.90 Å) [NaBr₆ octahedron, angles 84 to 99°]", "Sc": "6 Br (3 at 2.63 and 3 at 2.65 Å) [ScBr₆ octahedron]", "In1": "6 Br (3 at 3.30 and 3 at 3.35 Å)", "In2": "6 Br (3 at 3.27 and 3 at 3.47 Å) [3 more Br at 4.14 Å]", "Br1": "1 Sc at 2.63 Å, 1 Na at 2.90 Å and 2 In at 3.30 and 3.47 Å", "Br2": "1 Sc at 2.65 Å, 1 Na at 2.85 Å and 2 In at 3.27 and 3.35 Å"}, "lowest_mixture_of_other_formulas": [{"formula": "InBr", "space_group": "Cmcm", "share_of_atoms": 0.4, "formation_energy_eV_per_atom": -0.741, "structure_is_from": "the Materials Project"}, {"formula": "ScBr3", "space_group": "R-3", "share_of_atoms": 0.4, "formation_energy_eV_per_atom": -1.954, "structure_is_by_analogy": true}, {"formula": "NaBr", "space_group": "Fm-3m", "share_of_atoms": 0.2, "formation_energy_eV_per_atom": -1.8, "structure_is_from": "the Materials Project"}], "energy_above_that_mixture_meV_per_atom": 21}, "structure": {"cell": {"a": 7.705, "c": 18.065}, "sites": [["Na", "3a", 0, 0, 0], ["Sc", "3a", 0, 0, 0.4968], ["In", "3a", 0, 0, 0.2663], ["In", "3a", 0, 0, 0.7702], ["Br", "9b", 0.0149, 0.4327, 0.2429], ["Br", "9b", 0.0994, 0.7379, 0.076]], "relaxed_in": "r²SCAN+rVV10", "before_relaxation": {"source": "a calculated one from the Alexandria database", "space_group": "R3", "cell": {"a": 7.803, "c": 19.146}, "sites": [["Na", "3a", 0, 0, 0], ["Sc", "3a", 0, 0, 0.4952], ["In", "3a", 0, 0, 0.2799], ["In", "3a", 0, 0, 0.7832], ["Br", "9b", 0.0168, 0.4311, 0.238], ["Br", "9b", 0.0984, 0.7339, 0.077]]}}, "repeats": [{"of": "relaxation and ground state", "report": ["VASP relaxed NaScIn₂Br₆ again in r²SCAN+rVV10, from our DFT code's structure but with its own starting spins, with VASP's own PAW files and energies of the elements. Our DFT code's values are in brackets.", "It has space group R3, with a = 7.700 Å (7.705 Å), c = 18.089 Å (18.065 Å), and no atom shifted by more than 0.010 Å within the cell.", "Formation energy: −1.423 eV per atom (−1.417).", "Volume: 30.96 Å³ per atom (30.96).", "Gap: 2.74 eV (2.73)."], "run_times": {"this_calculation": ["The learned potential PET-OMat, finite-difference Hessian to precondition DFT's relaxation, 2 runs (10 atoms): 10 s each on 4 vCPUs (Intel Xeon)."]}}], "notes_on_the_results": {"notes": ["Through its 6 Br, Na shares a face with 1 In, edges with 3 In, and corners with 6 Sc and 3 In. Through its 6 Br, Sc shares a face with 1 In, edges with 3 In, and corners with 6 Na and 3 In. Through its 6 Br, In1 shares a face with 1 Sc, edges with 3 Na, and corners with 3 Sc and 6 In (In–Br–In 104 to 110°). Through its 6 Br, In2 shares a face with 1 Na, edges with 3 Sc, and corners with 3 Na and 6 In (In–Br–In 104 to 110°).", "No moments survive from a start with parallel spins.", "The band gap is indirect, from the zone-boundary point k = (0, 0, 1.5) to Γ. The least direct gap lies at the zone-boundary point k = (0, 0, 1.5). Here k is in the reciprocal axes of the conventional cell."], "on_the_method": {"known_error": "On compounds with a large volume per atom in our tests, it missed measured formation enthalpies by 0.06 eV per atom and volumes by 1.7% on average. Its competing phases and elements may have used any of our builds. Put on one zero, their energies agreed within 0.13 meV per atom in nine of ten, but about one magnetic run in fifty ended in another state."}}, "run_times": {"relaxation_and_ground_state": ["The learned potential PET-MAD, first guess at the structure, which DFT may not use (10 atoms): 12 s on 4 vCPUs (Intel Xeon).", "Our DFT code, r²SCAN+rVV10 single point (10 atoms, 3×3×3 k-mesh, spin-polarised): 14 s on 4 vCPUs (Intel Xeon).", "Our DFT code, r²SCAN+rVV10 relaxation (10 atoms, 3×3×3 k-mesh, 7 steps): 15 s on 4 vCPUs (Intel Xeon).", "Our DFT code, r²SCAN+rVV10 relaxation (10 atoms, 5×5×5 k-mesh, 2 steps): 7 s on 16 vCPUs (Intel Xeon).", "Our DFT code, r²SCAN+rVV10 single point with band energies (10 atoms, 3×3×3 k-mesh, bands at 47 k-points): 11 s on 16 vCPUs (Intel Xeon).", "Our DFT code, r²SCAN+rVV10 single point with band energies (10 atoms, 3×3×3 k-mesh, bands at 23 k-points): 9 s on 4 vCPUs (Intel Xeon).", "Together these used 8.1 vCPU-minutes."]}}